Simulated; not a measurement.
{"formula": "FeN", "space_group": "F-43m", "property": "surface energy and band edges", "of": {"face": "(3 3 1)", "terminations": ["Fe, with N at 0.25 Å beneath it as cut", "N, with Fe at 0.25 Å beneath it as cut"]}, "method": {"name": "r²SCAN on a slab", "program": "dft", "known_error": "Magnets with a gap are untested, and on ten faces of other crystals ionisation energies were on average 0.8 eV too low in r²SCAN and 0.4 eV off in HSE06, and up to 1.7 and 1.1 too low."}, "notes": ["The slab was started in the crystal's magnetic order, and no other was tried at the face.", "The band edges given are the crystal's own.", "The surface stress is rough: in our test on one face of a metal, it went from 0.8 to 1.9 N/m with the mesh and the thickness.", "The moments are sizes, for each element's outermost atoms, however deep those lie. Each is within a sphere whose radius is about 0.4 of its atom's shortest bond, so a change in that bond at the face changes the value by that alone.", "The cut breaks 14.0 Fe–N (1.92 Å) bonds per nm², for the two new faces together.", "The slab's two sides differ, so its energy and stress are their means, and any pair of numbers is in the order of the terminations.", "The slab's atoms weren't shaken in DFT, so any distortion that orders the orbitals at the face may have been missed. In our tests with a U on six faces whose ions have a choice of orbitals, shaking lowered two surface energies, by 12 and 23%.", "The slab is bare and stoichiometric. A learned potential (PET-OMat) chose its cut and starting positions, from which r²SCAN relaxed it, with its middle held. A reconstruction may have been missed.", "The remaining notes are on the crystal's structure and ground state.", "r²SCAN can choose the wrong magnetic order, or give one to a crystal that really has none."], "caution": "Some of these results are doubtful; see the notes after them.", "values": {"mean_surface_energy_J_per_m2": 1.75, "ionisation_energy_eV": [4.14, 5.15], "electron_affinity_eV": [4.01, 5.02], "work_function_eV": [4.11, 5.11], "mean_tensile_surface_stress_averaged_over_directions_N_per_m": 0.7, "outer_atoms_move_out_from_slab_middle_A": [{"Fe": -0.16}, {"N": -0.11}], "moment_within_spheres_of_topmost_atoms_μB": [{"Fe": 2.76}, {"Fe": 2.67}], "their_moment_within_spheres_in_the_crystal_μB": [{"Fe": 3.18}, {"Fe": 3.18}]}, "structure": {"cell": {"a": 4.441}, "sites": [["Fe", "4a", 0, 0, 0], ["N", "4c", 0.25, 0.25, 0.25]], "relaxed_in": "r²SCAN", "starting_structure": "a measured one from the Crystallography Open Database", "slab": {"atoms": 120, "thickness_A": 15.3, "surface_cell": {"a": 6.29, "b": 13.64, "gamma": 90.0}}}, "ground_state": {"method": "r²SCAN", "program": "dft", "energy_above_hull_meV_per_atom": 0, "magnetic_order": "antiferromagnetic"}, "notes_on_the_results": {"notes": ["The slab has no gap. That may be because its faces have states of their own or charge passes between them, but also because its d or f electrons have filled other orbitals than in the crystal, so all its values are doubtful.", "A calculation of the band edges in HSE06 failed.", "Another cut of this face gives 1.76 J/m², as the mean of its two sides.", "The remaining notes are on the crystal's structure and ground state.", "Its volume ends 10% larger than in the measured structure from which it began, which is beyond the usual error.", "In its magnetic order, a distortion strains the crystal by up to 0.3%, which is averaged out in the structure that is given.", "Calculated moments can open a gap as narrow as this crystal's in one that is really a metal, as r²SCAN's do in TaSe₂, though a real gap may also be wider."]}, "run_times": {"this_property": ["The learned potential PET-OMat, first guess at the structure, which DFT may not use (8 atoms): 9 s on 4 vCPUs (AMD EPYC).", "The learned potential PET-OMat, screening and relaxations of candidate slabs, 3 runs (at most 96 atoms): from 27 s (1 face) to 75 s (7 faces) on 16 vCPUs (AMD EPYC), summing to 2.4 min.", "r²SCAN single point, 18 runs (spin-polarised): from 14 s (8 atoms, 495 k-points) to 9.0 min (80 atoms, 36 k-points, cell with vacuum) on 16 vCPUs (AMD EPYC), summing to 48 min.", "r²SCAN single point, 3 runs (spin-polarised): from 16 s (8 atoms, 396 k-points) to 34 s (32 atoms, 9 k-points, cell with vacuum) on 4 vCPUs (AMD EPYC), summing to 80 s.", "r²SCAN single point, 2 runs (120 atoms, 36 k-points, spin-polarised, cell with vacuum): 4.9 to 8.7 min each on 32 vCPUs (AMD EPYC).", "r²SCAN relaxation in a fixed cell, 11 runs (spin-polarised, cell with vacuum): from 44 s (32 atoms, 25 k-points, 5 steps) to 9.2 min (120 atoms, 18 k-points, 7 steps) on 16 vCPUs (AMD EPYC), summing to 35 min.", "HSE06 single point with band energies (8 atoms, 75 k-points, bands at 5 k-points, spin-polarised): 25 s on 16 vCPUs (AMD EPYC).", "r²SCAN single point with band energies, 2 runs (8 atoms, bands at 1 k-point, spin-polarised): 5 s (75 k-points) and 7 s (245 k-points) on 4 vCPUs (AMD EPYC).", "r²SCAN single point with band energies (48 atoms, 36 k-points, bands at 38 k-points, spin-polarised, cell with vacuum): 2.4 min on 16 vCPUs (AMD EPYC).", "HSE06 single point, with its SCF unconverged, 4 runs (32 atoms, spin-polarised, cell with vacuum): from 2.7 min (9 k-points) to 11 min (16 k-points) on 16 vCPUs (AMD EPYC), summing to 23 min.", "HSE06 single point, with its SCF unconverged, 4 runs (80 atoms, 8 k-points, spin-polarised, cell with vacuum): 42 to 51 min each on 32 vCPUs (AMD EPYC), summing to 3.1 h.", "Together these used 135 vCPU-hours.", "These runs were for 4 cuts of its faces together."]}}